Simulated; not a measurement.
{"material": "amorphous SiO₂/largely crystalline HfO₂ with an oxide layer of 75% Na and 25% Sn", "family": "dipole layers between amorphous silica and largely crystalline hafnia", "design": {"dopant": "Sn", "codopant": "Na", "share": 75}, "added_cations_1e14_per_cm2": {"Na": 5.44, "Sn": 1.81}, "method": "Learned potentials made this structure. NEP89 quenched the two films, and PET-MAD relaxed them, and then, with every mass set to 25 u, melted the middle of the stack at 5000 K, held it at 3200 K for 4.5 ps, cooled it to 1400 K in 9 ps and then to 100 K, and relaxed it. r²SCAN at 500 eV (PAW, Γ point, dipole correction) then relaxed it for up to 12 steps, towards 0.12 eV/Å. Atoms tagged 0 stayed where the potentials put them, and those tagged 2 moved as one body. The undoped stacks' and crystalline oxides' values were calculated beforehand in the DFT code, with the same PAW files. A threshold shift is the vacuum step of a blank, which is the same stack with a layer of HfO₂, less this stack's.", "check_against_measurements": "This method missed its check: for six elements, differences between mean shifts were 0.32 V off, where 0.25 was allowed and predicting no change gives 0.44. That supports a large change's direction, and not its size. The other quantities are unchecked. No measured shift was compared for Na. No measured shift was compared for Sn.", "limits": "There is no silicon channel, gate metal or fixed charge, and the layer was put at the interface by hand. The potentials have no explicit long-range electrostatics. PET-MAD's energies favour large dipoles more than r²SCAN's do, so it probably exaggerates differences between layers. The slab's free faces can set its gap. The melt's height is fixed by an assumed volume for each oxide, which the added thickness mostly repeats.", "note": "This is one small glass. Its step scatters from glass to glass by 0.6 to 1.2 V, depending on the layer, so only the mean of many is a prediction. A state's shares are as the DFT code divides it among the atoms, and another division would give other shares.", "zero_of_the_shifts": "The blank only adds HfO₂ to HfO₂, which should shift nothing, yet its vacuum step lies 0.26 ± 0.05 V from that of the stack with no layer, for an unknown cause. So the zero of these shifts is unsure by about that much, and those from the blank were mostly more negative than the measured ones.", "threshold_shift_of_all_cells_V": {"mean": -1.238, "standard_error": 0.077, "cells": 121, "mean_from_the_stack_with_no_layer": -0.966}, "r2SCAN": {"vacuum_step_hafnia_less_silica_eV": -0.616, "slab_gap_eV": 3.248, "highest_filled_state_shares": {"Si": 0.04, "O": 0.95, "Hf": 0.0, "Na": 0.01, "Sn": 0.0}, "lowest_empty_state_shares": {"Si": 0.06, "O": 0.55, "Hf": 0.12, "Na": 0.05, "Sn": 0.21}, "threshold_shift_V": -1.406, "largest_force_left_eV_per_angstrom": 0.082, "dopants": {"Na": {"effective_coordination_number": 4.07, "oxygen_bond_angstrom": 2.36, "share_of_its_oxygens_on_Si": 0.48, "share_of_its_oxygens_on_Hf": 0.74}, "Sn": {"effective_coordination_number": 4.9, "oxygen_bond_angstrom": 2.007, "share_of_its_oxygens_on_Si": 0.7, "share_of_its_oxygens_on_Hf": 0.5}}, "Si_O_Si_bridges": 39, "oxygens_on_one_Si": 18, "O_O_bonds": 0}, "structure_from_the_learned_potentials": {"cell_angstrom": [10.5, 10.5, 29.0], "elements": "Si O Si O Si O Si Si O O O Si O Si O O O Si O O O O Si O Si O O O O Si O O O O O O Si Si Si Si Si O O O O O Si O O O O O O O O O Si O O O Si Si O O O Si O Si O O Si Si O O Hf Hf O O Hf O Hf O O O O Hf Hf O Hf O Hf O O Hf O O O O O Hf O Hf O O O O Hf O O O O Hf O O Hf O O Hf Hf O O Hf O Hf Hf O Hf O O O Hf O O O Hf O O O O O O Hf Hf O Na O O O O Na Sn Na Na O O Sn O Na Na", "tags": "010100001111110111111101100110010010111010000111100000100001010011010010121221122121122112221112211121211111221211112211122212121221221222121222111111111111111", "positions_angstrom": [[3.743, 9.258, 7.58], [3.206, 1.23, 10.622], [0.996, 9.025, 6.738], [0.414, 4.684, 10.194], [5.669, 6.847, 7.746], [3.729, 0.395, 7.793], [1.188, 6.043, 6.419], [9.689, 3.949, 6.187], [7.721, 0.647, 15.223], [10.456, 8.63, 12.858], [7.732, 5.183, 12.993], [8.612, 0.238, 9.158], [0.625, 7.592, 10.348], [1.665, 4.666, 11.352], [6.398, 7.084, 9.171], [6.222, 3.333, 13.893], [3.777, 2.644, 13.813], [6.605, 4.927, 14.139], [2.335, 6.001, 11.869], [8.297, 9.124, 8.779], [5.198, 2.621, 11.52], [0.94, 3.833, 12.566], [3.985, 4.706, 6.54], [9.324, 0.87, 13.104], [1.667, 4.96, 16.883], [5.349, 4.508, 5.614], [6.988, 3.467, 7.448], [8.813, 0.364, 10.725], [0.605, 1.478, 11.173], [10.188, 5.199, 8.853], [9.614, 4.097, 7.815], [8.896, 2.952, 11.579], [8.946, 6.193, 9.138], [3.477, 3.138, 6.779], [10.115, 6.287, 12.458], [4.702, 2.614, 8.86], [5.206, 2.316, 13.17], [6.129, 0.35, 15.17], [3.966, 2.618, 10.388], [4.295, 1.884, 7.476], [9.564, 1.485, 11.643], [2.595, 9.152, 6.431], [4.532, 5.652, 7.791], [8.241, 4.316, 5.482], [0.747, 9.041, 8.349], [2.928, 3.818, 10.585], [10.072, 7.662, 11.614], [7.258, 5.033, 15.657], [8.532, 7.861, 10.999], [8.18, 1.117, 6.444], [0.695, 7.567, 6.072], [9.844, 1.242, 8.453], [0.072, 10.287, 6.25], [0.232, 5.026, 5.601], [1.785, 9.686, 10.809], [2.716, 5.594, 6.015], [6.854, 4.629, 6.297], [5.634, 1.477, 6.664], [7.288, 1.22, 8.855], [5.636, 0.784, 13.642], [9.772, 1.103, 6.802], [9.068, 1.326, 14.627], [5.046, 8.304, 7.243], [3.22, 8.6, 8.973], [5.422, 5.992, 14.045], [8.05, 7.57, 9.473], [6.85, 6.189, 6.806], [1.656, 8.641, 9.631], [0.929, 5.877, 8.03], [10.278, 2.436, 6.004], [1.946, 0.634, 11.446], [7.044, 1.832, 7.358], [6.69, 1.996, 19.45], [3.01, 3.056, 21.505], [5.388, 1.252, 18.298], [1.761, 6.548, 23.092], [5.864, 4.802, 23.515], [1.317, 6.512, 16.494], [10.47, 7.888, 17.584], [0.614, 4.799, 23.518], [1.761, 3.05, 23.092], [1.72, 8.273, 18.837], [8.259, 3.05, 21.506], [9.364, 1.282, 19.845], [2.952, 4.493, 15.995], [9.673, 8.298, 21.987], [7.011, 3.05, 23.092], [2.051, 4.936, 18.508], [2.676, 10.116, 19.393], [0.617, 8.299, 23.512], [4.423, 8.302, 21.987], [5.538, 10.052, 21.702], [7.063, 4.741, 19.044], [3.556, 2.569, 15.764], [8.678, 2.875, 17.468], [0.616, 1.301, 23.514], [8.258, 6.553, 21.505], [1.77, 1.392, 19.105], [9.33, 8.186, 19.777], [0.373, 7.212, 14.351], [3.057, 4.804, 23.464], [8.181, 6.312, 19.372], [0.287, 6.547, 21.702], [2.348, 1.107, 15.934], [4.082, 4.851, 19.903], [10.058, 5.364, 14.747], [8.522, 10.053, 19.283], [4.26, 8.337, 19.819], [0.289, 3.051, 21.701], [3.008, 10.05, 21.504], [9.809, 9.769, 17.829], [9.674, 4.798, 21.988], [4.106, 2.877, 17.821], [9.338, 6.191, 17.67], [2.893, 3.105, 19.4], [6.918, 7.49, 18.317], [8.308, 1.304, 23.463], [1.76, 10.049, 23.089], [5.396, 8.568, 17.766], [4.127, 1.309, 19.916], [10.311, 0.646, 15.404], [9.674, 1.301, 21.988], [5.866, 1.3, 23.517], [7.01, 6.551, 23.09], [8.273, 3.144, 19.381], [3.058, 8.3, 23.462], [3.172, 6.632, 19.278], [3.058, 1.302, 23.457], [4.204, 6.917, 17.591], [8.305, 4.802, 23.46], [4.423, 4.802, 21.988], [9.503, 4.76, 19.946], [8.309, 8.301, 23.464], [8.258, 10.052, 21.506], [9.112, 4.433, 16.331], [5.537, 3.051, 21.703], [3.008, 6.551, 21.505], [5.866, 8.303, 23.514], [6.685, 10.121, 18.407], [0.285, 10.05, 21.702], [4.009, 10.148, 17.935], [4.426, 1.3, 21.986], [7.012, 10.051, 23.093], [5.537, 6.553, 21.7], [7.121, 3.237, 10.262], [9.097, 2.964, 14.656], [5.371, 1.46, 16.147], [9.743, 8.05, 15.678], [1.94, 8.499, 14.845], [7.451, 7.605, 15.17], [9.558, 4.352, 12.999], [3.635, 6.723, 15.266], [5.52, 4.975, 17.511], [0.541, 3.836, 16.783], [2.252, 0.507, 13.005], [1.461, 10.371, 14.652], [5.837, 9.348, 15.783], [0.162, 1.537, 17.473], [4.447, 6.32, 12.05]]}, "structure_after_r2SCAN": {"cell_angstrom": [10.5, 10.5, 29.0], "elements": "Si O Si O Si O Si Si O O O Si O Si O O O Si O O O O Si O Si O O O O Si O O O O O O Si Si Si Si Si O O O O O Si O O O O O O O O O Si O O O Si Si O O O Si O Si O O Si Si O O Hf Hf O O Hf O Hf O O O O Hf Hf O Hf O Hf O O Hf O O O O O Hf O Hf O O O O Hf O O O O Hf O O Hf O O Hf Hf O O Hf O Hf Hf O Hf O O O Hf O O O Hf O O O O O O Hf Hf O Na O O O O Na Sn Na Na O O Sn O Na Na", "tags": "010100001111110111111101100110010010111010000111100000100001010011010010121221122121122112221112211121211111221211112211122212121221221222121222111111111111111", "positions_angstrom": [[3.743, 9.258, 7.58], [3.241, 1.237, 10.615], [0.996, 9.025, 6.738], [0.431, 4.675, 10.176], [5.669, 6.847, 7.746], [3.729, 0.395, 7.793], [1.188, 6.043, 6.419], [9.689, 3.949, 6.187], [7.761, 0.535, 15.018], [10.487, 8.608, 12.822], [7.709, 5.082, 12.786], [8.603, 0.224, 9.135], [0.641, 7.578, 10.328], [1.677, 4.654, 11.348], [6.398, 7.084, 9.171], [6.322, 3.198, 13.806], [3.856, 2.547, 13.673], [6.603, 4.828, 13.958], [2.312, 5.991, 11.904], [8.282, 9.113, 8.733], [5.271, 2.622, 11.427], [0.944, 3.781, 12.519], [3.985, 4.706, 6.54], [9.485, 0.85, 13.009], [1.639, 4.863, 16.725], [5.349, 4.508, 5.614], [6.988, 3.467, 7.448], [8.84, 0.311, 10.692], [0.64, 1.484, 11.004], [10.188, 5.199, 8.853], [9.614, 4.097, 7.815], [8.926, 2.913, 11.469], [8.946, 6.193, 9.138], [3.477, 3.138, 6.779], [10.092, 6.261, 12.391], [4.702, 2.614, 8.86], [5.291, 2.23, 13.048], [6.177, 0.213, 14.94], [3.989, 2.626, 10.377], [4.295, 1.884, 7.476], [9.621, 1.467, 11.542], [2.595, 9.152, 6.431], [4.532, 5.652, 7.791], [8.241, 4.316, 5.482], [0.747, 9.041, 8.349], [2.964, 3.84, 10.579], [10.076, 7.65, 11.584], [7.261, 5.021, 15.462], [8.539, 7.88, 10.973], [8.18, 1.117, 6.444], [0.695, 7.567, 6.072], [9.844, 1.242, 8.453], [0.072, 10.287, 6.25], [0.232, 5.026, 5.601], [1.811, 9.682, 10.796], [2.716, 5.594, 6.015], [6.854, 4.629, 6.297], [5.634, 1.477, 6.664], [7.288, 1.22, 8.855], [5.698, 0.668, 13.417], [9.772, 1.103, 6.802], [9.107, 1.282, 14.513], [5.046, 8.304, 7.243], [3.22, 8.6, 8.973], [5.343, 5.778, 13.82], [8.05, 7.577, 9.461], [6.85, 6.189, 6.806], [1.661, 8.638, 9.628], [0.929, 5.877, 8.03], [10.278, 2.436, 6.004], [1.955, 0.648, 11.394], [7.044, 1.832, 7.358], [6.978, 1.514, 19.253], [3.058, 2.99, 21.268], [5.486, 1.088, 18.076], [1.81, 6.482, 22.854], [5.913, 4.736, 23.278], [1.293, 6.418, 16.358], [10.42, 7.883, 17.528], [0.663, 4.732, 23.28], [1.81, 2.984, 22.854], [1.724, 8.23, 18.669], [8.308, 2.983, 21.268], [9.529, 1.264, 19.643], [2.897, 4.347, 15.829], [9.722, 8.232, 21.75], [7.06, 2.984, 22.855], [2.077, 4.823, 18.335], [2.734, 10.051, 19.171], [0.665, 8.232, 23.274], [4.472, 8.236, 21.75], [5.587, 9.986, 21.464], [7.031, 4.564, 18.904], [3.598, 2.458, 15.609], [8.612, 2.768, 17.249], [0.665, 1.234, 23.277], [8.307, 6.487, 21.268], [1.887, 1.341, 18.879], [9.244, 8.114, 19.481], [0.398, 7.16, 14.294], [3.106, 4.737, 23.226], [8.115, 6.205, 19.142], [0.336, 6.48, 21.464], [2.398, 1.003, 15.811], [4.145, 4.8, 19.668], [10.038, 5.316, 14.638], [8.476, 10.132, 19.087], [4.295, 8.24, 19.574], [0.338, 2.984, 21.464], [3.056, 9.983, 21.266], [9.822, 9.781, 17.696], [9.722, 4.732, 21.751], [4.275, 2.79, 17.615], [9.286, 6.128, 17.476], [3.016, 3.044, 19.167], [6.808, 7.193, 17.936], [8.357, 1.238, 23.226], [1.809, 9.982, 22.851], [5.37, 8.427, 17.464], [4.248, 1.238, 19.685], [10.331, 0.634, 15.339], [9.723, 1.235, 21.75], [5.914, 1.234, 23.28], [7.058, 6.485, 22.853], [8.302, 3.037, 19.176], [3.107, 8.234, 23.225], [3.176, 6.56, 19.048], [3.106, 1.236, 23.219], [4.114, 6.82, 17.327], [8.354, 4.735, 23.223], [4.472, 4.735, 21.751], [9.501, 4.685, 19.697], [8.358, 8.235, 23.226], [8.306, 9.986, 21.269], [9.089, 4.373, 16.192], [5.586, 2.985, 21.466], [3.057, 6.485, 21.268], [5.915, 8.237, 23.277], [6.699, 9.872, 18.098], [0.334, 9.983, 21.464], [4.065, 10.07, 17.713], [4.474, 1.234, 21.748], [7.06, 9.984, 22.855], [5.586, 6.486, 21.463], [7.146, 3.369, 10.26], [9.095, 2.918, 14.523], [5.42, 1.296, 15.941], [9.78, 8.04, 15.593], [1.973, 8.448, 14.757], [7.577, 7.453, 15.327], [9.556, 4.307, 12.901], [3.597, 6.538, 15.009], [5.567, 4.972, 17.292], [0.486, 3.763, 16.669], [2.196, 0.536, 12.958], [1.424, 10.298, 14.559], [5.855, 9.204, 15.503], [0.187, 1.512, 17.378], [4.445, 6.281, 11.87]]}, "run_times": ["melt and quench of 2 cells with the learned potential PET-MAD, 64 runs (159 atoms): 3,221 to 5,228 s each on 4 vCPUs (AMD EPYC, Intel Xeon).", "r²SCAN relaxation, 124 runs (159 atoms): 97 to 925 s each on 16 vCPUs (AMD EPYC, Intel Xeon).", "HSE06 single point, 4 runs (159 atoms): 355 to 766 s each on 16 vCPUs (AMD EPYC, Intel Xeon)."]}